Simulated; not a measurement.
{"formula": "KSr(CO3)F", "space_group": "P-6m2", "property": "Bader charges", "method": {"name": "r²SCAN, with Bader's analysis of the density", "program": "our DFT code", "known_error": "In our tests on over 100 crystals, our DFT code's and VASP's mean charges of an element differed by 0.01 e in the median, and by about 0.3 e at most, in perchlorates, where our DFT code's match a calculation with all the electrons."}, "notes": ["A Bader charge is not an oxidation state: in a salt it's usually smaller, and in an alloy it also counts how the atoms share the space.", "Our own script averages the atoms' charges, and gives any maximum of the density on a bond between two like atoms of a non-metal or metalloid to those atoms.", "The remaining notes are on the crystal's structure and ground state.", "The gap in r²SCAN is typically 20 to 30% too narrow, by our tests."], "values": {"mean_charges_e": {"K": 0.9, "Sr": 1.67, "C": 2.32, "O": -1.34, "F": -0.86}, "mean_basin_volumes_Å3": {"K": 20.5, "Sr": 16.3, "C": 3.5, "O": 16.4, "F": 19.0}}, "structure": {"cell": {"a": 5.247, "c": 4.71}, "sites": [["K", "1a", 0, 0, 0], ["Sr", "1d", "1/3", "2/3", 0.5], ["C", "1f", "2/3", "1/3", 0.5], ["O", "3k", 0.8086, 0.1914, 0.5], ["F", "1c", "1/3", "2/3", 0]], "relaxed_in": "r²SCAN", "starting_structure": "a measured one from the Crystallography Open Database"}, "ground_state": {"method": "r²SCAN", "program": "our DFT code", "energy_above_hull_meV_per_atom": 8, "magnetic_order": "none"}, "notes_on_the_results": {"notes": ["The basins leave out 3% of the cell, where the density is under 0.001 electrons per bohr³."]}, "run_times": {"this_property": ["Our DFT code, r²SCAN single point with Bader charges (7 atoms, 392 k-points): 13 s on 4 vCPUs (AMD EPYC)."]}}